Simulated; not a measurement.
{"formula": "Co3Ru", "space_group": "P-6m2", "property": "dilute substitutional solute", "of": {"solute": "Sr"}, "method": {"name": "r²SCAN supercell, relaxed in a fixed cell and corrected for its strain", "program": "dft", "known_error": "In pure non-magnetic metals, plain r²SCAN missed 22 measured heats of solution by 0.13 eV on average and up to 0.5, 32 changes of volume by 0.6 Å³ and up to 3.8, with transition metals' the worst, and 18 bindings with a vacancy by 0.07 eV and up to 0.2, and all three heats at saturation were 0.3 to 0.7 eV too high; no compound was checked; no magnet was checked in this functional."}, "notes": ["One atom of Sr took the place of one of Co or Ru in an antiferromagnetic supercell of 104 atoms that repeats every 9.3 Å, and the atoms were relaxed in the fixed cell. Each of three unlike sites was calculated.", "No site between the atoms was calculated. Each relaxation kept its starting symmetry, so a lower form with less would have been missed. Zero-point motion and the entropy of vibrations are left out.", "An element's sites are numbered in the order in which the structure lists them.", "The remaining notes are on the crystal's structure and ground state.", "r²SCAN puts the magnetic metals Cr, Fe and Co too low in energy beside many of their compounds, so one that has been made can seem unstable, most of all where that element is among its competing phases.", "r²SCAN can give a metal moments that are too large, or that the real one lacks, and can choose the wrong order."], "caution": "The crystal's structure or ground state is in some doubt; see the notes after the results.", "structure": {"cell": {"a": 2.574, "c": 8.062}, "sites": [["Co", "1a", 0, 0, 0], ["Co", "2h", "1/3", "2/3", 0.2428], ["Ru", "1b", 0, 0, 0.5]], "relaxed_in": "r²SCAN", "starting_structure": "an ordered model of a disordered alloy, made by putting other elements into a structure from the Materials Project or the Crystallography Open Database and relaxing it with the learned potential PET-OMat"}, "values": {"replaces": "Co", "site": ["Co", "2h", "1/3", "2/3", 0.2428], "heat_of_solution_from_its_element_eV": 3.65, "chemical_potential_of_the_replaced_atom_for_that_heat_from_its_element_eV": 0.0, "heat_of_solution_at_saturation_eV": 3.65, "change_of_volume_Å3_per_solute_atom": 21.1}, "ground_state": {"method": "r²SCAN", "program": "dft", "energy_above_hull_meV_per_atom": 150, "magnetic_order": "antiferromagnetic"}, "notes_on_the_results": {"notes": ["Its heat of solution on Co2 is 3.65 eV, counted from fcc Sr (space group Fm-3m, ferromagnetic in r²SCAN, unlike the real metal; the moments lower it by about 8 meV per atom). That is for the growth of the host that favours the solute most, with a chemical potential, counted from the element at 0 K, of 0.00 eV for Co, in equilibrium with elemental Ru. It would be 3.99 eV on Co1 and 5.00 eV on Ru, in the growth that favours each. None of the compounds of Sr that were calculated would form first in that growth, so the heat at saturation is the same. The higher that is, the less dissolves. The host lies 150 meV per atom above its competing phases, which set the chemical potentials. Its own atoms' are on average that much higher, and one element's may be several times that, which would shift the heats.", "Relaxing moves the nearest atoms: 9 Co by 0.19 to 0.42 Å outwards; 3 Ru by 0.14 Å outwards on average. By the cell's stress and the host's bulk modulus, each atom of Sr would swell the crystal by 21.1 Å³, or 182% of a mean atom's volume. For the fixed cell's strain, 0.18 eV has been taken off its energy there. For so large a misfit, larger cells changed the heats by up to 0.2 eV in our tests. The Sr itself has next to no moment. The cell has a net moment of 1.37 μB.", "The remaining notes are on the crystal's structure and ground state.", "Another structure of this formula, one built by analogy with a form of RuIr₃, in space group I4/mmm, lies 11 meV per atom below the crystal."]}, "run_times": {"this_property": ["Choice of a supercell: 2 s on 16 vCPUs (AMD EPYC).", "r²SCAN single point, 3 runs (8 atoms, 2,184 k-points, spin-polarised): 1.8 to 2.4 min each on 16 vCPUs (AMD EPYC), summing to 6.1 min.", "r²SCAN single point, 3 runs (104 atoms, 168 k-points, spin-polarised): 36 to 38 min each on 32 vCPUs (Intel Xeon), summing to 1.9 h.", "r²SCAN relaxation in a fixed cell, 6 runs (104 atoms, 18 k-points, spin-polarised): from 7.4 min to 23 min (both of those: 5 steps) on 16 vCPUs, summing to 76 min.", "Together these used 82 vCPU-hours.", "Its runs, timed or not, include those on the perfect crystal, but not any shared ones behind its elements' energies and its competing phases."]}}